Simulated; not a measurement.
{"formula": "C12H17ClFNO", "space_group": "P2_1", "property": "orbital make-up of the electronic states", "method": {"name": "r²SCAN+rVV10, with Löwdin's projections of the states", "program": "our DFT code", "known_error": "In our tests on 61 crystals, our DFT code and VASP agreed within 0.05 eV on a centre and 1 point on a share nine times in ten, but another choice of orbitals often changes a share by 10 to 60% of itself, and typically moves a centre by 0.1 eV, or by 0.3 for an early metal's d and 0.7 for a metal's p."}, "notes": ["Our DFT code projects the states on free atoms' orbitals, made orthogonal by Löwdin's method, and our own script averages over energy, so counts and shares are approximate.", "A shell's centre is the mean energy of the middle 80% of its filled states, over all its element's atoms, and its marks are the means around their 10% and 90% points. Its count includes its share of the bonds, so a formally empty shell has one too.", "Energies are from the valence-band top, and states are counted down to −12 eV. A shell may have gaps between its marks, so its centre is a mean and needn't be a level. Weight in a distant band can pull a mark far out, and the centre too.", "The shares of the highest filled and the lowest empty state are means over any states that are degenerate with them. Those within 0.3 eV can differ, since a flatter band nearby can outweigh that state.", "The rest of the states lies in shells that aren't named, such as most elements' outer s, or in no orbital, as between the atoms.", "The remaining notes are on the crystal's structure and ground state.", "In a crystal of molecules, the gap in r²SCAN+rVV10 was typically 35 to 45% narrower than by G₀W₀ in our tests."], "caution": "Some of these results are doubtful; see the notes after them.", "structure": {"cell": {"a": 7.678, "b": 5.866, "c": 12.879, "beta": 96.36}, "sites": [["C", "2a", 0.037, 0, 0.1652], ["C", "2a", 0.0503, 0.443, 0.6508], ["C", "2a", 0.0926, 0.8566, 0.089], ["C", "2a", 0.1006, 0.4153, 0.7691], ["C", "2a", 0.1139, 0.2153, 0.1792], ["C", "2a", 0.1269, 0.8385, 0.3866], ["C", "2a", 0.188, 0.3285, 0.5923], ["C", "2a", 0.2221, 0.9234, 0.0281], ["C", "2a", 0.2459, 0.2843, 0.1201], ["C", "2a", 0.2816, 0.5229, 0.7979], ["C", "2a", 0.297, 0.1357, 0.0459], ["C", "2a", 0.418, 0.4012, 0.7417], ["H", "2a", 0.0344, 0.6889, 0.0769], ["H", "2a", 0.0436, 0.6255, 0.6314], ["H", "2a", 0.0743, 0.3318, 0.2376], ["H", "2a", 0.1143, 0.2317, 0.7842], ["H", "2a", 0.1545, 0.8585, 0.4717], ["H", "2a", 0.1639, 0.3592, 0.5084], ["H", "2a", 0.1892, 0.1452, 0.6067], ["H", "2a", 0.2428, 0.5447, 0.3672], ["H", "2a", 0.2298, 0.9305, 0.3511], ["H", "2a", 0.2657, 0.8131, 0.969], ["H", "2a", 0.2787, 0.7048, 0.7778], ["H", "2a", 0.3089, 0.449, 0.1322], ["H", "2a", 0.3209, 0.5081, 0.8816], ["H", "2a", 0.3903, 0.5755, 0.6016], ["H", "2a", 0.4276, 0.2213, 0.7632], ["H", "2a", 0.4519, 0.3063, 0.5898], ["H", "2a", 0.4532, 0.9802, 0.2429], ["O", "2a", 0.1229, 0.6047, 0.3579], ["N", "2a", 0.3692, 0.4099, 0.6264], ["Cl", "2a", 0.4943, 0.4048, 0.3958], ["F", "2a", 0.4261, 0.1993, 0.988]], "relaxed_in": "r²SCAN+rVV10", "starting_structure": "a measured one from the Crystallography Open Database"}, "values": {"filled_shells": {"C 2p": {"electrons_per_atom": 2.9, "centre_eV": -4.59, "lower_mark_eV": -9.1, "upper_mark_eV": -1.1}, "H 1s": {"electrons_per_atom": 0.7, "centre_eV": -5.35, "lower_mark_eV": -10.2, "upper_mark_eV": -2.1}, "O 2p": {"electrons_per_atom": 4.8, "centre_eV": -3.24, "lower_mark_eV": -7.9, "upper_mark_eV": -0.3}, "N 2p": {"electrons_per_atom": 3.7, "centre_eV": -7.31, "lower_mark_eV": -10.7, "upper_mark_eV": -3.5}, "Cl 3p": {"electrons_per_atom": 5.7, "centre_eV": -0.67, "lower_mark_eV": -1.4, "upper_mark_eV": -0.3}, "F 2p": {"electrons_per_atom": 5.3, "centre_eV": -5.54, "lower_mark_eV": -8.7, "upper_mark_eV": -2.7}}, "shares_within_0.3_eV_of_the_valence_band_top_percent": {"C 2p": 64, "Cl 3p": 16, "O 2p": 10, "F 2p": 6, "H 1s": 3, "the rest": 1}, "shares_within_0.3_eV_of_the_conduction_band_bottom_percent": {"C 2p": 90, "H 1s": 1, "the rest": 8}, "shares_of_the_highest_filled_state_percent": {"C 2p": 86, "F 2p": 9, "Cl 3p": 2, "H 1s": 1, "O 2p": 1, "the rest": 1}, "shares_of_the_lowest_empty_state_percent": {"C 2p": 90, "H 1s": 1, "the rest": 9}}, "ground_state": {"method": "r²SCAN+rVV10", "program": "our DFT code", "energy_above_hull_meV_per_atom": 151, "magnetic_order": "none"}, "notes_on_the_results": {"notes": ["What a shell has below the lowest energy that is counted, as in the 2s bands of N, O and F, is left out, so its count can be short. That limit may run through a band here, so the marks and centres of H 1s and N 2p may depend on it.", "The remaining notes are on the crystal's structure and ground state.", "Its volume ends 6% smaller than in the measured structure from which it began. The calculation leaves out thermal and zero-point expansion."]}, "run_times": {"this_property": ["Our DFT code, r²SCAN+rVV10 single point with density of states (66 atoms, 60 k-points, 400-point k-mesh for the density of states): 2.8 min on 16 vCPUs (AMD EPYC)."]}}